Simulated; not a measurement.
{"fragment": "Rh(C2H4)2(acac)", "formula": "RhC9H15O2", "covered_by": "B*, 37 in the cell, or 23.5 a nm²", "abbreviations": {"acac": "acetylacetonate, C5H7O2"}, "face": "Rh(111)", "about": "Part of a network of reactions for the thermal atomic layer deposition of Rh on itself. The slab was cut from the crystal at rev-vdW-DF2's lattice (a = 3.811 Å), and is 6.6 Å thick, with its lowest 50% of atoms held. In rev-vdW-DF2's tests of this slab with Cl, CO and an adatom, a finer k-mesh than the energies' moved an energy of adsorption by up to 0.01 eV (0.6%), a wider cell (where the site was the same) by 0.04 eV (2.1%), and more held layers by 0.06 eV (3.0%), where the percentages are of those energies' mean size. The clean slab has no moment in rev-vdW-DF2, but r²SCAN+rVV10 has a magnetic state that is 3 meV an atom lower, which isn't used.", "method": "Plane-wave PAW DFT in our DFT code. rev-vdW-DF2 made the structures and vibrations, from starts that learned potentials proposed, and r²SCAN+rVV10, optB88-vdW and RPBE are single points on those structures. optB88-vdW is close kin to rev-vdW-DF2, so their agreement shows little. RPBE has no dispersion, so it binds large fragments too weakly, to the slab and to each other. A star marks what is adsorbed. Energies are electronic, with no zero-point energy unless they say so. PET-MAD ran with D3 dispersion. The slab is Rh100, with its lowest 50 atoms held, in a cell of 1.57 nm² by 27.5 Å, with a dipole correction. Its k-mesh is 2×2 shifted for structures and 3×3 for energies, which are extrapolated from a Gaussian smearing of 0.2 eV. Each energy had a search for lower electronic states. rev-vdW-DF2's also tested for a magnet, and the other methods have spin only where it found one. In a bond or a structure the slab's atoms are marked (s) and the layer's (l), and z is from the slab's highest atom under the layer alone. Atoms count as bonded within 1.22 times the sum of their covalent radii plus 0.1 Å, and hollows of different stacking aren't told apart. Wavenumbers are with the slab held still, so by the reduced mass the stretch of a bond to one of its atoms is too low, by up to about half where that atom is much the lighter. The layer is held still too, so the stretch of a heavy atom's bond to one of its light atoms can be several times too low. The layer serves as the surface. Its atoms stay near their places in the lowest arrangement found in which all touch the slab, and none of the slab's moves by over about 1.8 Å. Each energy is taken against that layer alone. Whatever the equation names is added to the whole layer. Whether such a layer would form, or last at a process's temperature, isn't tested here.", "the_layer_alone_in_rev-vdW-DF2": {"copies_by_their_bonds": {"B to 3 Rh": 19, "B to 2 Rh": 11, "B to 1 Rh": 7}, "contacts_of_bonding_length_between_copies": {"B–B": 61}}, "known_errors": ["Against 9 binding energies of H, O and small molecules on Ru, Rh and Ir, derived from measurements, the mean absolute error was 0.33 eV (29% of the mean size) in rev-vdW-DF2, 0.49 (43%) in r²SCAN+rVV10, 0.33 (29%) in optB88-vdW and 0.29 (25%) in RPBE. In rev-vdW-DF2, all of them were too strong. RPBE's error is mostly that of NH₃ and two alkanes, which it binds too weakly or not at all. In rev-vdW-DF2, 7 differences between them of over 0.2 eV (0.61 on average) were 25% off, and 100% had the right sign. So rev-vdW-DF2 missed our pass mark (0.2 eV and 25%, with differences under 50% off and 85% right in sign). Trends between faces are barely tested. No measured case had a halogen, a precursor or a large ligand, or was on Mo or a compound.", "In all 26 whole reactions that were checked against tabulated enthalpies (of metal halides, carbonyls and RuO₄), all four methods put the way from the gaseous precursor to the film too far uphill, by a mean 1.6 to 1.9 eV a molecule (47% to 57% of the mean size). Their spread doesn't show this error, and how it's shared among the steps is unknown.", "That check is of clean faces. Among spectators only two values were checked, water's binding among O on Ru and CO's barrier to burning among O on Rh (with 0.44 of a layer, against the measured 0.5), and the mean absolute error was 0.18 eV (20% of the mean size) in rev-vdW-DF2, 0.33 (37%) in r²SCAN+rVV10, 0.18 (21%) in optB88-vdW and 0.27 (30%) in RPBE. These are too few for a pass.", "A lower arrangement may exist. A fragment that is no step's reactant has seldom had such a start.", "Of 161 random states and tops on covered faces, a search twice as long from another seed found one lower by over 0.1 eV for 29 (18%), by 1.12 eV at most, and only a higher one for 25. It found one for 1 of the 2 that had none.", "In 14 random cases with no spin in the narrower cells, VASP's r²SCAN+rVV10 gave the saddles' heights over their two ends within 0.008 eV of this program's on average (1.0% of their mean size), and 0.04 eV at worst."], "search": "The learned potential PET-MAD relaxed 112 starts, and then 96 changes to the lowest. The starts brought the free molecule down onto the layer, and as that could bond its centre to the surface, 72 more were docked. Another learned potential relaxed the lowest again, with more starts. DFT relaxed 4 of the proposed structures.", "reaction": "Rh(C2H4)2(acac)(g) → Rh(C2H4)2(acac)*", "its_energy_eV": {"covered": {"rev-vdW-DF2": -2.04, "r²SCAN+rVV10": -2.17, "optB88-vdW": -2.1, "RPBE": 0.16, "range": "2.33 eV, 144% of their mean size (0.13 eV without RPBE)", "signs": "differ, but only by RPBE's"}, "clean": {"rev-vdW-DF2": -2.46, "r²SCAN+rVV10": -3.12, "optB88-vdW": -2.48, "RPBE": 0.47}}, "rise_from_the_clean_face_eV": {"rev-vdW-DF2": 0.42, "r²SCAN+rVV10": 0.94, "optB88-vdW": 0.38, "RPBE": -0.31, "range": "1.25 eV, 244% of their mean size (0.56 eV without RPBE)", "signs": "differ, but only by RPBE's"}, "in_rev-vdW-DF2": {"bonded": "Rh to 2 B; C to 1 B", "bonded_on_the_clean_face": "Rh to 2 Rh; C to 1 Rh (×3); O to 1 Rh (×2)", "bonds_to_the_slab_Å": {"Rh1–B(l)": [2.24, 2.39], "C20–B(l)": [1.68]}, "own_bonds_Å": {"Rh1–C2": 2.13, "Rh1–C5": 2.16, "C2–C5": 1.4, "Rh1–C8": 2.12, "Rh1–C11": 2.15, "C8–C11": 1.42, "C14–C18": 1.5, "Rh1–O19": 2.15, "C18–O19": 1.25, "C18–C20": 1.48, "C20–C22": 1.5, "C22–C23": 1.5, "Rh1–O27": 2.31, "C22–O27": 1.24}, "bader_charge_e": 0.09, "bader_charges_e": {"Rh1": 0.62, "C2": -0.07, "C5": -0.07, "C8": -0.06, "C11": -0.1, "C14": 0.0, "C18": 0.88, "O19": -1.1, "C20": -0.43, "C22": 0.91, "C23": -0.01, "O27": -1.11}, "work_function_eV": {"the_layer_alone": 5.3, "with_it": 4.11}, "structure_Å": "Rh1 0.00 0.00 3.81; C2 -1.21 1.70 4.20; H3 -1.27 1.86 5.28; H4 -2.16 1.50 3.70; C5 -0.11 2.12 3.46; H6 -0.23 2.30 2.39; H7 0.72 2.65 3.93; C8 1.88 0.42 4.70; H9 2.30 1.39 4.43; H10 2.52 -0.43 4.45; C11 0.91 0.30 5.73; H12 0.84 -0.62 6.31; H13 0.55 1.20 6.24; C14 0.80 -4.34 4.54; H15 0.40 -4.78 5.47; H16 0.65 -5.09 3.74; H17 1.87 -4.13 4.64; C18 0.04 -3.10 4.20; O19 0.65 -2.01 4.16; C20 -1.39 -3.26 3.84; H21 -1.75 -4.25 4.16; C22 -2.33 -2.18 4.27; C23 -3.76 -2.59 4.49; H24 -4.14 -3.14 3.61; H25 -3.82 -3.29 5.34; H26 -4.38 -1.71 4.67; O27 -2.00 -0.99 4.40; B(l) 0.89 -0.04 1.76; B(l) -0.76 -0.15 1.55; B(l) -1.38 -3.25 2.16"}, "notes": ["Rh(C2H4)2(acac)* is bound differently on the clean face (Rh to 2 Rh; C to 1 Rh (×3); O to 1 Rh (×2)), so the two faces' values are of unlike states."], "doubts": ["Some of these results are doubtful; see the notes after them."], "notes_on_the_results": {"doubts": ["In rev-vdW-DF2 1 of 4 starts of Rh(C2H4)2(acac)* didn't stay as they were. The lowest of those moved an atom of the surface by 1.7 Å, 0.09 eV below the given state, which may be short-lived.", "On PET-MAD 12 of 112 starts of Rh(C2H4)2(acac)* on the clean face broke up, so it may split as it lands. Its state is only the lowest that stayed whole."]}, "run_times": ["a search for a fragment's layers with the learned potential PET-MAD (137 atoms): 9,647 s on 16 vCPUs (Intel Xeon).", "anneals by molecular dynamics, and relaxations with a learned potential, and not DFT (137 atoms): 132 s on one shared H100.", "relaxations with a learned potential, and not DFT, 2 runs (137 to 164 atoms): 2 to 50 s each on one shared H100.", "rev-vdW-DF2 relaxation of a slab in our DFT code, 8 runs (137 to 164 atoms): 223 to 1,736 s each on 16 vCPUs (AMD EPYC, Intel Xeon).", "rev-vdW-DF2 single point on a slab in our DFT code, with a search for lower electronic states, 2 runs (137 atoms): 65 to 3,332 s each on 16 vCPUs (AMD EPYC, Intel Xeon).", "a search for a fragment's poses with the learned potential PET-MAD (164 atoms): 4,390 s on 16 vCPUs (Intel Xeon).", "a run of our DFT code that needed more memory, 2 runs (137 to 164 atoms): 439 to 1,018 s each on 16 vCPUs (AMD EPYC).", "rev-vdW-DF2 single point on a slab in our DFT code, with a search for lower electronic states, 2 runs (137 to 164 atoms): 461 to 782 s each on 32 vCPUs (AMD EPYC).", "r²SCAN+rVV10 single point on a slab in our DFT code, with a search for lower electronic states, 2 runs (137 to 164 atoms): 564 to 633 s each on 16 vCPUs (AMD EPYC, Intel Xeon).", "optB88-vdW single point on a slab in our DFT code, with a search for lower electronic states, 2 runs (137 to 164 atoms): 176 to 504 s each on 16 vCPUs (AMD EPYC, Intel Xeon).", "RPBE single point on a slab in our DFT code, with a search for lower electronic states, 2 runs (137 to 164 atoms): 116 to 168 s each on 16 vCPUs (AMD EPYC).", "rev-vdW-DF2 force constants of an adsorbate by finite differences in our DFT code, 5 runs (164 atoms): 1,489 to 4,458 s each on 16 vCPUs (AMD EPYC, Intel Xeon)."]}